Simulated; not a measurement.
{"formula": "Sr4Bi2O", "space_group": "I4mm", "property": "relaxed structure and formation energy", "method": {"name": "r²SCAN+rVV10", "program": "our DFT code", "known_error": "On compounds with a large volume per atom in our tests, it missed measured formation enthalpies by 0.06 eV per atom and volumes by 1.7% on average. Its competing phases and elements may have used one too. Put on one zero, their energies agreed within 0.13 meV per atom in nine of ten, but about one magnetic run in fifty ended in another state."}, "notes": ["A learned potential took the relaxation's first steps, and DFT finished it. No distortion of lower symmetry was looked for, except any that an order of spins or orbitals brings, so the crystal may be unstable against one.", "The values with spin–orbit coupling rest on a further run, with no atom moved. All the others leave it out. In our tests on six compounds, our DFT code and VASP differed by 0.01 eV per atom on average in the coupling's effect on the formation energy.", "The hull is built from a list of measured and predicted phases of these elements, in the same method. Most of those were relaxed by a learned potential and then loosely by DFT, which in a few left the potential's cell as it was.", "Without spin–orbit coupling, which lowers free atoms of Tl, Pb, Bi and Po, the cohesive energy is too high.", "A label such as Sr1 counts that element's sites, in the structure's order.", "The formation energy is relative to fcc Sr (ferromagnetic in r²SCAN+rVV10, unlike the real metal; the moments lower it by about 8 meV per atom), rhombohedral Bi and O₂ molecules.", "The relaxed crystal is itself among the listed phases, one from the Materials Project.", "Without spin–orbit coupling, the gap in r²SCAN+rVV10 of a compound of Pb, Bi or Po can be far wider than the real one, as it is in PbTe and Bi₂Te₃.", "With spin–orbit coupling a gap in r²SCAN+rVV10 is usually too narrow, so it needn't be nearer the real one than the gap without."], "structure": {"cell": {"a": 4.995, "c": 17.521}, "sites": [["Sr", "2a", 0, 0, 0], ["Sr", "2a", 0, 0, 0.3353], ["Sr", "4b", 0, 0.5, 0.1631], ["Bi", "2a", 0, 0, 0.5253], ["Bi", "2a", 0, 0, 0.8028], ["O", "2a", 0, 0, 0.1549]], "relaxed_in": "r²SCAN+rVV10", "before_relaxation": {"source": "a calculated one from the Materials Project", "space_group": "I4mm", "cell": {"a": 5.03, "c": 17.652}, "sites": [["Sr", "2a", 0, 0, 0], ["Sr", "2a", 0, 0, 0.3353], ["Sr", "4b", 0, 0.5, 0.1631], ["Bi", "2a", 0, 0, 0.5253], ["Bi", "2a", 0, 0, 0.8028], ["O", "2a", 0, 0, 0.1552]]}}, "values": {"formation_energy_eV_per_atom": -1.739, "energy_above_hull_meV_per_atom": 0, "cohesive_energy_eV_per_atom": 3.98, "band_gap_eV": 1.23, "gap_is_direct": false, "least_direct_gap_eV": 1.38, "density_g_per_cm3": 5.96, "volume_Å3_per_atom": 31.23, "magnetic_order": "none", "formation_energy_with_spin_orbit_eV_per_atom": -1.719, "band_gap_with_spin_orbit_eV": 0.73, "least_direct_gap_with_spin_orbit_eV": 0.87, "dimensions_of_bonding": 3, "is_polar": true, "nearest_neighbours_Å": {"Sr–O": 2.5, "Sr–Bi": 3.33}, "neighbours": {"Sr1": "1 O at 2.71 Å and 5 Bi (1 at 3.46 and 4 at 3.56 Å)", "Sr2": "1 O at 3.16 Å and 5 Bi (1 at 3.33 and 4 at 3.58 Å)", "Sr3": "2 O at 2.50 Å (173° apart) and 4 Bi (2 at 3.47 and 2 at 3.50 Å)", "Bi1": "9 Sr (1 at 3.33, 4 at 3.47 and 4 at 3.56 Å)", "Bi2": "9 Sr (1 at 3.46, 4 at 3.50 and 4 at 3.58 Å)", "O": "6 Sr (4 at 2.50, 1 at 2.71 and 1 at 3.16 Å) [OSr₆ octahedron, uneven bonds, angles 87 to 93°]"}, "shortest_distances_of_other_pairs_Å": {"Sr–Sr": 3.53}, "lowest_mixture_of_other_formulas": [{"formula": "Sr5Bi3O", "space_group": "I4/mcm", "share_of_atoms": 0.429, "formation_energy_eV_per_atom": -1.564, "structure_is_from": "Alexandria"}, {"formula": "Sr5Bi3", "space_group": "P6_3/mcm", "share_of_atoms": 0.381, "formation_energy_eV_per_atom": -1.096, "structure_is_from": "the Materials Project"}, {"formula": "SrO", "space_group": "Fm-3m", "share_of_atoms": 0.191, "formation_energy_eV_per_atom": -3.043, "structure_is_from": "the Materials Project"}], "energy_above_that_mixture_meV_per_atom": -72}, "notes_on_the_results": {"notes": ["Another structure of this formula, one from the Materials Project in space group I4/mmm, is level with the crystal, and has nearly the same volume.", "No moments survive from a start with parallel spins.", "The band gap is indirect, from Γ to the zone-boundary point k = (0, 0, 1). The least direct gap lies at the zone-boundary point k = (0, 0, 1). Here k is in the reciprocal axes of the conventional cell."]}, "run_times": {"relaxation_and_ground_state": ["Our DFT code, r²SCAN+rVV10 single point, 3 runs (7 atoms): from 8 s (243 k-points) to 9 s (75 k-points, spin-polarised) on 4 vCPUs, summing to 25 s.", "Our DFT code, r²SCAN+rVV10 relaxation (7 atoms, 75 k-points, 5 steps): 6 s on 16 vCPUs (AMD EPYC).", "Our DFT code, r²SCAN+rVV10 single point with band energies, 4 runs (7 atoms, 75 k-points): from 5 s (bands at 4 k-points) to 17 s (bands at 50 k-points) on 4 vCPUs, summing to 40 s.", "Our DFT code, r²SCAN+rVV10+SOC single point with band energies (7 atoms, 32 k-points, bands at 8 k-points): 8 s on 16 vCPUs (AMD EPYC).", "Our DFT code, r²SCAN+rVV10+SOC single point with band energies (7 atoms, 32 k-points, with a search for the band edges over many further k-points): 3 s on one H100 GPU.", "Together these used 8.1 vCPU-minutes and 3 s of an H100."]}}